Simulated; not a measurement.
{"formula": "SnGe3I8", "space_group": "R-3m", "property": "relaxed structure and formation energy", "method": {"name": "r²SCAN+rVV10", "program": "our DFT code", "known_error": "On layered crystals in our tests, it missed measured formation enthalpies by 0.08 eV per atom and volumes by 1.9% on average. Its competing phases and elements may have used any of our builds. Put on one zero, their energies agreed within 0.13 meV per atom in nine of ten, but about one magnetic run in fifty ended in another state."}, "notes": ["The values with spin–orbit coupling rest on a further run, with no atom moved. All the others leave it out. In our tests on six compounds, our DFT code and VASP differed by 0.01 eV per atom on average in the coupling's effect on the formation energy.", "The hull is built from a list of measured and predicted phases of these elements, in the same method. Most of those were relaxed by a learned potential and then loosely by DFT, which in a few left the potential's cell as it was.", "A label such as I1 counts that element's sites, in the structure's order.", "Our list of phases has no other structure of this formula, so none was compared.", "The gap of a halide in r²SCAN+rVV10 is typically 25 to 35% too narrow, by our tests."], "structure": {"cell": {"a": 8.58, "c": 20.95}, "sites": [["Sn", "3a", 0, 0, 0], ["Ge", "9e", 0.5, 0, 0], ["I", "6c", 0, 0, 0.2507], ["I", "18h", 0.1597, 0.8403, 0.5813]], "relaxed_in": "r²SCAN+rVV10", "before_relaxation": {"source": "a calculated one from the Alexandria database", "space_group": "C2/m", "cell": {"a": 15.142, "b": 8.745, "c": 9.291, "beta": 123.79}, "sites": [["Sn", "2a", 0, 0, 0], ["Ge", "2b", 0, 0.5, 0], ["Ge", "4e", 0.25, 0.25, 0], ["I", "4i", 0.253, 0, 0.2309], ["I", "4i", 0.2574, 0, 0.7776], ["I", "8j", 0.0083, 0.2613, 0.769]]}}, "values": {"formation_energy_eV_per_atom": -0.354, "energy_above_hull_meV_per_atom": 9, "cohesive_energy_eV_per_atom": 2.63, "band_gap_eV": 1.97, "gap_is_direct": false, "least_direct_gap_eV": 2.03, "density_g_per_cm3": 5.04, "volume_Å3_per_atom": 37.1, "magnetic_order": "none", "formation_energy_with_spin_orbit_eV_per_atom": -0.339, "band_gap_with_spin_orbit_eV": 1.89, "least_direct_gap_with_spin_orbit_eV": 1.89, "dimensions_of_bonding": 2, "is_polar": false, "nearest_neighbours_Å": {"Ge–I": 3.01, "Sn–I": 3.14}, "neighbours": {"Sn": "6 I at 3.14 Å [SnI₆ octahedron]", "Ge": "6 I (4 at 3.01 and 2 at 3.02 Å) [GeI₆ octahedron, angles 86 to 94°]", "I1": "3 Ge at 3.02 Å", "I2": "2 Ge at 3.01 Å and 1 Sn at 3.14 Å"}, "lowest_mixture_of_other_formulas": [{"formula": "GeI2", "space_group": "P-3m1", "share_of_atoms": 0.75, "formation_energy_eV_per_atom": -0.309}, {"formula": "SnI2", "space_group": "P3m1", "share_of_atoms": 0.25, "formation_energy_eV_per_atom": -0.523, "structure_is_by_analogy": true}], "energy_above_that_mixture_meV_per_atom": 9}, "notes_on_the_results": {"notes": ["DFT reaches this structure both by itself and after a learned potential has taken the relaxation's first steps. No distortion of lower symmetry was looked for, except any that an order of spins or orbitals brings, so the crystal may be unstable against one.", "The crystal's relaxation began in space group C2/m with 12 atoms in the primitive cell, and ended within 0.03 Å of the higher symmetry of space group R-3m.", "Through its 6 I, Sn shares edges with 6 Ge. Through its 6 I, Ge shares edges with 2 Sn and 4 Ge.", "The strongest bonds, judged by their lengths, form layers, and the shortest contact between those is I–I at 4.15 Å.", "The formation energy is relative to grey Sn, diamond Ge and solid I₂.", "No moments survive from a start with parallel spins.", "The band gap is indirect, from a point near k = (0.37, 0.37, 0) to the zone-boundary point k = (0, 0, 1.5). The least direct gap lies at the zone-boundary point k = (0, 0, 1.5). Here k is in the reciprocal axes of the conventional cell."]}, "run_times": {"relaxation_and_ground_state": ["The learned potential PET-MAD, first guess at the structure, which DFT may not use (12 atoms): 11 s on 4 vCPUs (Intel Xeon).", "Our DFT code, r²SCAN+rVV10 single point, 3 runs (12 atoms): from 12 s (16 k-points) to 32 s (24 k-points, spin-polarised) on 4 vCPUs (Intel Xeon), summing to 74 s.", "Our DFT code, r²SCAN+rVV10 relaxation, 4 runs (12 atoms): from 5 s (16 k-points, 5 steps) to 18 s (24 k-points, 6 steps) on 16 vCPUs, summing to 47 s.", "Our DFT code, r²SCAN+rVV10 single point with band energies, 2 runs (12 atoms, 24 k-points): 11 s (bands at 51 k-points) and 13 s (bands at 75 k-points) on 16 vCPUs (Intel Xeon).", "Our DFT code, r²SCAN+rVV10+SOC single point with band energies (12 atoms, 16 k-points, bands at 13 k-points): 18 s on 16 vCPUs (Intel Xeon).", "Together these used 29 vCPU-minutes."]}}